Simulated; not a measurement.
{"formula": "Ge3N4", "space_group": "P31c", "property": "point defect", "of": {"defect": "Ge on N's site", "site": ["N", "6c", 0.0032, 0.6835, 0.0428]}, "method": {"name": "r²SCAN supercell at one k-point, searched from several starting structures in PBEsol, relaxed in VASP, given its energies by single points in our DFT code, corrected for its size, and set against HSE06's band edges", "program": "VASP 6.6.1 for the supercells' structures, with our DFT code for their energies, our DFT code for the band edges and the permittivity, and pydefect 0.10.1 for the correction", "known_error": "This sort of defect wasn't checked systematically, but donors' levels deeper than 0.1 eV were 0.4 eV from measured ones on average, and anion vacancies' 0.6 eV; formation energies were 0.5 eV off for Schottky and Frenkel pairs, nearly all in halides, and a like calculation of neutral oxygen vacancies was 0.8 eV off. All those tests but the oxygen vacancies' had VASP's energies for the supercells, and not our DFT code's. The cells weren't relaxed again in our DFT code, which would usually change the energies only slightly."}, "notes": ["The remaining notes are on the crystal's structure and ground state.", "The gap in r²SCAN is typically 20 to 30% too narrow, by our tests."], "caution": "Some of these results are doubtful; see the notes after them.", "structure": {"cell": {"a": 8.215, "c": 5.94}, "sites": [["Ge", "6c", 0.0823, 0.5115, 0], ["Ge", "6c", 0.0859, 0.8326, 0.2963], ["N", "2a", 0, 0, 0.2972], ["N", "2b", "1/3", "2/3", 0.9391], ["N", "6c", 0.0032, 0.6835, 0.0428], ["N", "6c", 0.0447, 0.3884, 0.2722]], "relaxed_in": "r²SCAN", "starting_structure": "a calculated one from the Materials Project"}, "values": {"host_band_gap_eV": 3.8, "stable_charges": [3, 1, -1], "further_charges_may_be_stable": true, "transition_levels": [{"charges": "+3/+1", "above_valence_band_eV": null, "below_conduction_band_eV": null}, {"charges": "+1/-1", "above_valence_band_eV": null, "below_conduction_band_eV": null}], "formation_energy_with_fermi_level_at_valence_band_top_eV": {"+3": null, "+2": null, "+1": null, "0": 5.32, "-1": 6.67}, "formation_energy_with_fermi_level_in_mid_gap_eV": null, "growth_for_these_energies": {"chemical_potentials_from_elements_at_0_K_eV": {"Ge": 0.0, "N": -0.29}, "in_equilibrium_with": ["elemental Ge"]}}, "ground_state": {"method": "r²SCAN", "program": "our DFT code", "energy_above_hull_meV_per_atom": 0, "magnetic_order": "none"}, "notes_on_the_results": {"notes": ["Charges from +3 to −1 were calculated, in a supercell of 84 atoms whose images lie 10.1 Å apart. There, at one mean-value k-point, away from Γ, VASP relaxed 20 defect structures with PBEsol, and then, with r²SCAN, the best at each charge that the defect held. A relaxation stops, often at its first step in the second functional, once it is predicted to gain under 4 meV more in the first or 8 meV in the second, and that gain is counted. One that runs out of steps may have up to 50 meV left. The size correction (after Kumagai and Oba) uses a static permittivity of 9.1 to 9.2 by axis. Of three sites it is on the one that is lowest at a charge of −1, by 0.90 and 1.53 eV in PBEsol. Its other charges were started only there, and on another site its levels may differ. Of the four sites that N has, only three were calculated.", "Aligned by the mean electrostatic potential, HSE06's valence-band top lies 0.63 eV below r²SCAN's, and its conduction-band bottom 0.32 eV above r²SCAN's, whose gap is 2.84 eV with the supercell's settings. Unless it is said below, a deep level stays put while those edges move, so its depth changes by that edge's shift.", "The formation energies and levels are from single points in our DFT code with r²SCAN, at the same k-point, on the structures that VASP relaxed: the perfect cell's and the defect's at charges of +3, +2, +1, 0 and −1. The elements' energies are our DFT code's too, as the chemical potentials are. The structures, the spins and the orbitals that decide which states count are VASP's. So are r²SCAN's own gap and band edges above.", "A charge between +3 and +1 may be stable too.", "At a charge of −1, it has 3 Ge at 2.27 to 2.38 Å, where N had 3 Ge at 1.84 Å, and lies 1.2 Å off the site. At a charge of +1, it has 2 N at 2.13 to 2.53 Å, where N had 3 Ge at 1.84 Å (of which 3 Ge are now 2.67 to 4.00 Å away), and lies 2.7 Å off the site. At a charge of +3, it has 3 N at 2.15 to 2.62 Å, where N had 3 Ge at 1.84 Å (of which 3 Ge are now 3.50 to 4.18 Å away), and lies 3.0 Å off the site, and one Ge atom has moved 0.7 Å away from the defect's site.", "By these energies the crystal can't form from N₂ at 1000 K and 1 bar (−1.03 eV for N), so the growth that needs the least of that gas is taken, whether or not it is the best.", "A separate search, for the crystal's doping limits, found this defect lower at a charge of +1 (for a charged state, that is VASP's energy plus the two codes' difference in this study), though perhaps on another site. So a stable charge or a level may be missing or wrong here.", "With the Fermi level near enough to the valence-band top its energy is below zero, so it would form until it had pushed the Fermi level back. The supercell's shape and volume were held, and the strain around this Ge reaches its images, so the formation energies may be too high or too low.", "The size correction reaches 1.7 eV, so the energy at a charge of +3 is less sure. No charge more positive than +3 was calculated, though it may reach one, so a level may be missing, and the formation energy too high. At a charge of +1 and +3 it has moved so far that it is really an interstitial beside a vacancy. Only the nearest neighbours are listed, so longer bonds may be left out. HSE06 often makes so wide a gap too narrow, by a few tenths of an eV or, in the widest, by over 2 eV, so levels may lie further from one edge or both than is given, and one just inside the true gap may be missed. The edges' error also passes into the formation energies of charged states, and of those with a shallow or localised carrier.", "With two or more holes, this defect may have a lower structure than the search found, since the atoms around it can then bond or move in more ways than were tried. So the values that this is likeliest to change aren't given, and the others are for the structures that were found.", "At some charges this defect may have a lower structure than the one that is described here, on this site or another. So the values that this is likeliest to change aren't given, and the others are for the structures that were found."]}, "run_times": {"this_property": ["Our DFT code, r²SCAN single point, 7 runs: from 20 s (28 atoms, 36 k-points) to 2.3 min (84 atoms, 1 k-point, spin-polarised, charged cell) on 4 vCPUs, summing to 8.8 min.", "Our DFT code, HSE06 single point with band energies (28 atoms, 36 k-points, bands at 1 k-point): 1.8 min on 16 vCPUs (AMD EPYC).", "Our DFT code, r²SCAN single point with band energies (28 atoms, 80 k-points, bands at 4 k-points): 23 s on 4 vCPUs (AMD EPYC).", "Our DFT code, r²SCAN DFPT Γ-point phonons, permittivity and Born charges with their ground state (28 atoms, 80 k-points, further k-points of its own for the field's response): 2.8 min on 16 vCPUs (AMD EPYC).", "pydefect, finite-size charge corrections, 21 runs: 2 to 3 s each on 4 vCPUs, summing to 51 s.", "Its runs, timed or not, include those on the perfect crystal, and any on an element, but not those behind its hull of competing phases."]}}